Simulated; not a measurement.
{"property": "adsorption energy", "adsorbate": "SiMe3(OH)", "adsorbate_name": "hydroxytrimethylsilane", "adsorbate_formula": "C3H10OSi", "surface": "Ru(0001), with a quarter layer of O in hcp hollows (2×2)", "series": ["Adsorption of trimethylsilyl compounds, Me3SiX, on Ru(0001), with a quarter layer of O in hcp hollows (2×2), changing the group X", "Adsorption of SiMe3(OH) on the metals, nitrides and oxides that meet in selective deposition, changing the surface", "Adsorption of SiMe3(OH) on Ru(0001), changing how the surface is ended"], "definition": "The energy of the slab with one adsorbate, less those of the relaxed clean slab and the free adsorbate, so that a negative one means binding. It has no zero-point, thermal or spin–orbit term.", "method": "Plane-wave PAW DFT, with a dipole correction and Gaussian smearing of 0.2 eV, extrapolated to none. r²SCAN+rVV10 relaxed the slabs at a cutoff of 570 eV with a shifted 2×2 mesh, and their energies are single points with a shifted 3×3 mesh. rev-vdW-DF2 and vdW-DF2 each relaxed the lowest structure and its references again, with no search of its own (so a looser form may be lower in it) and with the slab scaled to its own lattice, at 510 eV (570 for vdW-DF2). The free adsorbate is in a box, at Γ with 0.01 eV of smearing, relaxed from a conformer that the learned potential OrbMol chose. The DFT code's cutoffs are the middle of a smooth edge, and its single points have its search for lower electronic states. The slab's runs have no spin.", "slab": "The slab was cut from the bulk crystal, with 4 atomic layers. The lowest 2 are held at the bulk's places. Its cell has 64 Ru and 4 O, and one adsorbate on one side, which is 0.99 per nm².", "search": "The learned potential PET-MAD with D3 and another learned potential proposed poses from 240 starts and 48 further moves. DFT took a few steps in 10 trials, and went on to relax 5. The search was for the whole molecule, and didn't look for its reactions, whose products may lie much lower. Starts were put in contact, so a barrier may lie between the gas and a structure here.", "known_errors": "This sort of face wasn't checked against measurements. On others r²SCAN+rVV10 mostly bound small adsorbates too strongly, with mean errors of 23% for atoms, radicals and CO on bare metals, 31% for other molecules there and 41% on bare conducting compounds. Against the RPA on its own structures, on Cu, Ru, Mo and TiN, r²SCAN+rVV10 bound molecules more strongly by 0.42 eV on average (44%, in 38 cases), and atoms and radicals by 0.45 eV (12%, in 17). rev-vdW-DF2 did so by 21% and 13%. In 70 random cases, two searches that were at least as thorough as this one differed by over 0.05 eV in five (by up to 1.2 eV, or about 50%), and in a sixth only one of them found a minimum with the molecule whole. So a lower structure is missed in a few per cent or more. In 25 cases, 1.3 to 2 times the area moved the energy by 0.02 eV on average (1%), and 0.19 at most. On ten metallic faces two more held layers moved CO's and O's energies by 0.06 eV on average (2%), and by 0.13 at most.", "adsorption_energy_eV": {"r²SCAN+rVV10": -1.33, "rev-vdW-DF2": -1.13, "vdW-DF2": -0.95}, "agreement": "The 3 functionals agree on the sign. They span 0.38 eV, or 29% of r²SCAN+rVV10's value.", "log10_of_the_desorption_rate_per_s": {"about": "Only an estimate, which takes the binding energy for the barrier. Its prefactor of 1e16 per second is assumed, and could be off by two or three powers of ten. Each 0.1 eV of error in the energy is about another, and r²SCAN+rVV10 mostly binds too strongly, so the true rate is probably higher, and may lie outside the range. A reaction may come first.", "150 °C": {"r²SCAN+rVV10": 0, "range_over_the_functionals": [0, 5]}, "300 °C": {"r²SCAN+rVV10": 4, "range_over_the_functionals": [4, 8]}}, "in_r²SCAN+rVV10": {"geometry": {"about": "A bond here is a distance within 0.4 Å of the sum of two covalent radii, or 0.3 Å with H.", "binding": "Its O is bonded to 1 Ru of the surface. It donates 1 hydrogen bond.", "bonds_to_the_surface": {"adsorbate O (which had bonds to 1 H and 1 Si) to surface Ru": {"ang": [2.22], "bond_index_ICOBI": [0.21]}}, "hydrogen_bonds_ang": [{"adsorbate O–H···O": 2.04}], "height_of_its_lowest_O_over_the_outermost_O_ang": 1.0, "its_most_changed_bonds_free_and_adsorbed_ang": {"Si–O": [[1.657, 1.705]], "Si–C": [[1.867, 1.85], [1.867, 1.86], [1.858, 1.857]], "O–H": [[0.958, 0.973]]}, "angles_free_and_adsorbed_deg": {"at its bonded O": [[117.7], [112.5]]}, "largest_move_in_the_slab_but_for_H_ang": {"O": 0.06}, "shortest_distance_to_its_periodic_images_ang": 6.25}, "parts_of_the_energy_eV": {"straining_the_slab": 0.05, "straining_the_adsorbate": 0.08, "between_its_periodic_images_without_the_slab": 0.0, "joining_the_two_in_those_shapes": -1.46}, "rVV10's_term_within_the_whole_eV": -0.48, "bader_charges_e": {"net_on_the_adsorbate's_atoms": 0.07, "at_its_closest_bonds_before_and_after": {"adsorbate O (which had bonds to 1 H and 1 Si)": [-1.43, -1.41], "surface Ru": [-0.01, 0.16]}}, "dipole_of_the_free_adsorbate_debye": 1.27, "work_function_clean_and_covered_eV": [5.29, 4.3], "d_band_centre_of_the_clean_site_from_the_fermi_level_eV": {"Ru": -1.64}, "other_relaxed_structures": [{"binding": "1 of its H is bonded to 1 Ru of the surface. It donates 1 hydrogen bond.", "closest_bonds": ["adsorbate H (which had bonds to 1 C) to surface Ru, 1.98 Å"], "energy_from_the_same_zero_eV": -0.9}], "structure": {"about": "In Å, from the slab's nearest atom, with z along the outward normal.", "cell_ang": [[10.788, 0.0, 0.0], [-5.394, 9.343, 0.0], [0.0, 0.0, 28.0]], "adsorbate": ["Si 0.31 -3.44 2.49", "C 2.07 -3.02 2.92", "H 2.32 -3.37 3.92", "H 2.24 -1.94 2.90", "H 2.76 -3.48 2.21", "C 0.02 -5.26 2.35", "H -0.98 -5.47 1.96", "H 0.10 -5.72 3.34", "H 0.75 -5.75 1.70", "C -0.89 -2.63 3.66", "H -0.74 -2.99 4.69", "H -0.77 -1.54 3.67", "H -1.92 -2.85 3.38", "O -0.04 -2.73 0.98", "H -0.09 -1.76 1.02"], "nearest_atoms_of_the_slab": ["O 0.00 0.00 0.00", "Ru 0.00 -3.05 -1.22", "O 2.70 -4.62 -0.03", "O -2.69 -4.62 -0.03", "Ru -1.44 -0.76 -1.19", "Ru 1.44 -0.76 -1.18", "Ru 1.27 -5.45 -1.17", "Ru -1.27 -5.46 -1.17", "Ru 2.71 -2.98 -1.17", "Ru -2.71 -2.98 -1.17", "Ru 0.00 -7.65 -1.17"]}}, "as_the_other_functionals_relaxed_it": {"rev-vdW-DF2": {"lattice_longer_by_percent": 0.5, "bond_from_its_O_to_Ru_ang": 2.23}, "vdW-DF2": {"lattice_longer_by_percent": 3.6, "bond_from_its_O_to_Ru_ang": 2.35}}, "orbital_levels_from_the_vacuum_eV": {"about": "An empty level within 1.2 eV of the vacuum is left out.", "r²SCAN+rVV10": {"free_adsorbate": {"highest_filled": -6.87}}}, "runs_below": "They are those on the slab with its adsorbate, and any that ran out of memory. The references' had like inputs, and are left out with their warnings. The first steps were stopped after six on purpose, which the DFT code can call a failure.", "run_times": ["relaxations with a learned potential, and not DFT (83 atoms): 23 s on one shared H100.", "search for poses with the learned potential PET-MAD-S 1.6.0 and D3 (83 atoms): 1,032 s on 16 vCPUs (AMD EPYC).", "r²SCAN+rVV10 first steps from several poses in the DFT code, 3 runs (83 atoms): 694 to 940 s each on 8 vCPUs (AMD EPYC, Intel Xeon).", "r²SCAN+rVV10 relaxation, 5 runs (83 atoms): 92 to 1,809 s each on 8 vCPUs (AMD EPYC, Intel Xeon).", "r²SCAN+rVV10 single point, 2 runs (83 atoms): 1,274 to 3,204 s each on 8 vCPUs (Intel Xeon).", "rev-vdW-DF2 relaxation (83 atoms): 206 s on 8 vCPUs (Intel Xeon).", "rev-vdW-DF2 single point (83 atoms): 289 s on 8 vCPUs (Intel Xeon).", "vdW-DF2 relaxation (83 atoms): 417 s on 8 vCPUs (Intel Xeon).", "vdW-DF2 single point (83 atoms): 368 s on 8 vCPUs (Intel Xeon)."]}